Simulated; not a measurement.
{"defect": "Si in place of Hf", "place": "3.9 Å into the monoclinic HfO₂ from interface 1, monoclinic HfO₂(001) under amorphous SiO₂", "stack": "monoclinic HfO₂(001) on amorphous SiO₂", "series": ["Si on the Hf site of monoclinic HfO₂ in a stack of monoclinic HfO₂(001) on amorphous SiO₂, by its depth at interface 1, monoclinic HfO₂(001) under amorphous SiO₂"], "model": "The clean cell has 267 atoms and is 11.5 × 11.6 Å in the plane. It repeats 13 Å of monoclinic HfO₂ and 14 Å of amorphous SiO₂, with no vacuum. The periodic stack has 13 Å of monoclinic HfO₂(001), at its own lattice, and 14 Å of amorphous SiO₂, with two abrupt interfaces and no hydrogen. The glass was melted and quenched between the crystal's faces, with springs to keep the crystal whole, on the learned potential NEP89, and then annealed on the learned potential PET-MAD, while a restraint kept the layers from polarising along the normal. This one was chosen from 8 that r²SCAN relaxed, by their energies, gaps, built-in fields and odd coordinations. r²SCAN aged it by keeping whichever of 377 local disturbances lowered it, and relaxed its atoms and its period. It is one model of many possible local structures.", "method": "Plane-wave PAW DFT in our DFT code, with waves that fade out about a cutoff of 510 eV and end at 561, the one k-point (¼, ¼, ¼) and 0.01 eV of Gaussian smearing. The meta-GGA r²SCAN and the screened hybrid HSE06 each relaxed all the atoms, at a fixed lattice. The learned potential PET-MAD, which knows no charge, relaxed 92 starts near this site and proposed 34 forms. Rough neutral single points, and then the relaxed states' orbitals, suggested which charges could be stable with the Fermi level between about -0.3 and 5.9 eV on HSE06's scale below. No charge past ±4 was tried, nor past ±2 in a cell that differs from the clean one only by an O atom or an added H. r²SCAN relaxed the likeliest forms, and some that were built by rule, with the charge +4, +3, +2, +1, 0, −1 or −2. In each charge that it held, it also relaxed any new form among the lowest two that another learned potential found from those forms and 32 or more distortions. That search had two rounds, whose starts and forms are counted together, repeats included. The second had more and other distortions, and handed up to twice as many forms to r²SCAN. HSE06 relaxed the lowest of them and further starts, with the charge +2, +1, 0, −1 or −2. Each charge's lowest state was then solved again, in every functional, with a free spin and a search for lower electronic states. A charge counts only if it stays at the defect. Its periodic images are removed by this study's own solution of Komsa and Pasquarello's model, with a Gaussian charge and a fitted dipole between layers of calculated permittivity, lined up at the far atoms. As a check, HSE06 relaxed each state again in a cell of twice the area, without that search. A layer's band edges are calculated apart, in the same functional on a k-mesh, and lined up by the potential at its inner atoms. They are the bulk material's, and lack a thin layer's confinement, though a monolayer's are those of the lone sheet. A crystal's have r²SCAN's shift from spin–orbit coupling, which nothing else has, and a glass's lie in the tails of its bands. No energy has vibrations or temperature.", "known_errors": "Against 10 measured levels of dangling bonds at Si and SiC under SiO₂, HSE06 was 0.58 eV off on average (28% of the gap). That failed our check, as it did no better between like cases than predicting no change. On Si its +1/0 levels were on average 0.31 eV too low (28%), and its 0/−1 levels 0.13 eV too high (12%). On SiC those of a C adatom over a second-layer C, which may not be the measured centre, were 2.01 eV too high (62%). Against 46 measured levels of main-group defects in bulk crystals, placed in the middle of such stacks' channels, HSE06 gave a value for 43, and was 0.13 eV off on average (7% of the gap). That missed our marks, but beat predicting no change between like cases. Against 24 measured levels of transition metals placed likewise, HSE06 was 0.18 eV off on average (13% of the gap). That passed our check. Against 9 measured levels in insulators, which are less surely assigned, HSE06 gave a value for 7, and was 0.54 eV off on average (8% of the insulator's calculated gap), mostly too low. That missed our marks, but beat predicting no change between like cases. Against 36 measured valence offsets at insulators, HSE06 was 0.73 eV off on average (36% of their size), mostly too low. That missed our marks, but beat predicting no change between like cases. HSE06's isotropic hyperfine couplings were a median of 22% from 9 measured ones. That missed our marks, but beat predicting no change between like cases. This stack's HSE06 barrier for holes from monoclinic HfO₂ into amorphous SiO₂, as a mean over its interfaces, is 0.44 eV (43%) under the median of 2 laboratories' measurements. A 4×4 k-mesh moved r²SCAN's formation energies of seven defects by up to 0.03 eV (about 1%) in a stack on Si that is 12 Å wide, and a Si vacancy's by 0.18 eV (about 5%) in one of 11 Å. The search for forms had one round unless the method says two, and it can miss a lower one, above all in a glass. After one round, a harder search put some charge over 0.1 eV lower in r²SCAN in 18 of 70 random defects, by 0.55 eV on average (19% of those formation energies) and up to 1.3. After two, a third round did so in 8 of 50 others, by 0.47 eV on average (23% of those formation energies) and up to 1.0. A state with fewer than two unpaired electrons had our DFT code's light search for lower electronic states, and its standard one lowered none of 180 such states. In 139 defects, VASP's r²SCAN levels on the same structures differed by 0.02 eV on average (0.8% of the first layer's HSE06 gap).", "notes": ["In HSE06 these atoms have left their sites in the clean stack, by up to 2.0 Å: in charge +2 and +1, O124. The energies and levels of such a charge include that rearrangement.", "In HSE06's charge +2 the stack's own anions have bonded to each other (O98–O124), which takes two holes. A level that makes such a bond may be the stack's own, and the search reaches it beside only some defects."], "conventions": "Edges, levels and orbitals count from each functional's own valence edge of monoclinic HfO₂, where that layer comes nearest to the defect. A formation energy has the Fermi level there, and exchanges atoms with Si and hcp Hf. A solid element has its r²SCAN structure, a dense k-mesh, and no spin unless it's Cr, Mn, Fe, Co or Ni. A hybrid's energy for a metal is a doubtful zero, as the program often warned there of an unstable state, and its search lowered Co and Ni by 0.1 to 0.3 eV an atom. Atoms keep their numbers in the clean stack. The near atoms' places count from the defect's centre, with z across the layers. Each is at its periodic image nearest that, so a bond may cross the cell's edge. An IAO charge is an atom's charge in our DFT code's intrinsic atomic orbitals. A distortion includes any shift of whole layers against each other, which so small a cell can exaggerate.", "the_site_in_the_clean_stack_in_HSE06": {"atoms": [{"atom": "Hf39", "bonds_angstrom": ["O 2.045", "O 2.068", "O 2.123", "O 2.158", "O 2.164", "O 2.301", "O 2.309"], "iao_charge": 1.58}]}, "band_edges_eV": {"HSE06": {"monoclinic HfO₂": {"valence": 0.0, "conduction": 5.68}, "amorphous SiO₂": {"valence": -0.55, "conduction": 6.92}}, "HISS": {"monoclinic HfO₂": {"valence": 0.0, "conduction": 6.51}, "amorphous SiO₂": {"valence": -0.63, "conduction": 7.91}}, "TASK": {"monoclinic HfO₂": {"valence": 0.0, "conduction": 5.51}, "amorphous SiO₂": {"valence": -0.48, "conduction": 8.01}}, "r²SCAN": {"monoclinic HfO₂": {"valence": 0.0, "conduction": 4.58}, "amorphous SiO₂": {"valence": -0.46, "conduction": 5.9}}, "G₀W₀ from HSE06, in the bulk crystal, on HSE06's scale, with no like correction to the defect's levels": {"known_error": "G₀W₀'s edges aren't shown to be better than the hybrids'. It has no vertex terms or vibrations, its gap of Si is 1.41 eV, or 26% over the 1.12 measured at room temperature, and a start from r²SCAN made seven crystals' gaps 6 to 15% narrower.", "monoclinic HfO₂": {"valence": -0.84, "conduction": 5.76}}}, "lowest held charges as the Fermi level rises through the gap of monoclinic HfO₂": {"HSE06": ["+2", "0", "−2"], "HISS": ["+2", "0", "−1", "−2"], "TASK": ["+2", "0", "−2"], "r²SCAN": ["+2", "0", "−2"]}, "charge_transition_levels": [{"charges": "+2/+1", "eV": {"HSE06": 1.74, "HISS": 2.24, "TASK": 0.9, "r²SCAN": 0.77}, "against monoclinic HfO₂": {"in the gap": ["HSE06", "HISS", "TASK", "r²SCAN"]}, "in_HSE06": {"both_charges_can_be_the_lowest": false, "mass_weighted_distortion_angstrom_root_u": 13.3, "note": "The two charges differ in their bonds, so the distortion and any relaxation energy include that rebonding, which may have a barrier.", "from the edges of monoclinic HfO₂, eV": {"over_valence": 1.74, "under_conduction": 3.94}, "from the edges of amorphous SiO₂, eV": {"over_valence": 2.3, "under_conduction": 5.18}, "eV in a cell of twice the area": 1.79}}, {"charges": "+2/0", "eV": {"HSE06": 1.59, "HISS": 2.08, "TASK": 0.84, "r²SCAN": 0.77}, "against monoclinic HfO₂": {"in the gap": ["HSE06", "HISS", "TASK", "r²SCAN"]}, "in_HSE06": {"both_charges_can_be_the_lowest": true, "mass_weighted_distortion_angstrom_root_u": 13.8, "note": "The two charges differ in their bonds, so the distortion and any relaxation energy include that rebonding, which may have a barrier.", "from the edges of monoclinic HfO₂, eV": {"over_valence": 1.59, "under_conduction": 4.1}, "from the edges of amorphous SiO₂, eV": {"over_valence": 2.14, "under_conduction": 5.33}, "eV in a cell of twice the area": 1.59}}, {"charges": "+1/0", "eV": {"HSE06": 1.43, "HISS": 1.92, "TASK": 0.77, "r²SCAN": 0.78}, "against monoclinic HfO₂": {"in the gap": ["HSE06", "HISS", "TASK", "r²SCAN"]}, "in_HSE06": {"both_charges_can_be_the_lowest": false, "mass_weighted_distortion_angstrom_root_u": 4.1, "from the edges of monoclinic HfO₂, eV": {"over_valence": 1.43, "under_conduction": 4.25}, "from the edges of amorphous SiO₂, eV": {"over_valence": 1.99, "under_conduction": 5.49}, "at the fixed atoms of charge +1": {"vertical_level_eV": 3.28, "relaxation_energy_eV": 1.85}, "at the fixed atoms of charge 0": {"vertical_level_eV": 0.01, "relaxation_energy_eV": 1.42}, "eV in a cell of twice the area": 1.39}}, {"charges": "0/−1", "eV": {"HSE06": 4.99, "HISS": 5.65, "TASK": 4.92, "r²SCAN": 4.16}, "against monoclinic HfO₂": {"in the gap": ["HSE06", "HISS", "TASK", "r²SCAN"]}, "in_HSE06": {"both_charges_can_be_the_lowest": false, "mass_weighted_distortion_angstrom_root_u": 10.2, "note": "The two charges differ in their bonds, so the distortion and any relaxation energy include that rebonding, which may have a barrier.", "from the edges of monoclinic HfO₂, eV": {"over_valence": 4.99, "under_conduction": 0.7}, "from the edges of amorphous SiO₂, eV": {"over_valence": 5.54, "under_conduction": 1.93}, "at the fixed atoms of charge −1": {"vertical_level_eV": 2.32, "relaxation_energy_eV": 2.67}, "eV in a cell of twice the area": 4.96}}, {"charges": "0/−2", "eV": {"HSE06": 4.92, "HISS": 5.68, "TASK": 4.83, "r²SCAN": 4.15}, "against monoclinic HfO₂": {"in the gap": ["HSE06", "HISS", "TASK", "r²SCAN"]}, "in_HSE06": {"both_charges_can_be_the_lowest": true, "mass_weighted_distortion_angstrom_root_u": 12.3, "note": "The two charges differ in their bonds, so the distortion and any relaxation energy include that rebonding, which may have a barrier.", "from the edges of monoclinic HfO₂, eV": {"over_valence": 4.92, "under_conduction": 0.76}, "from the edges of amorphous SiO₂, eV": {"over_valence": 5.48, "under_conduction": 1.99}, "eV in a cell of twice the area": 4.93}}, {"charges": "−1/−2", "eV": {"HSE06": 4.86, "HISS": 5.71, "TASK": 4.74, "r²SCAN": 4.14}, "against monoclinic HfO₂": {"in the gap": ["HSE06", "HISS", "TASK", "r²SCAN"]}, "in_HSE06": {"both_charges_can_be_the_lowest": false, "from the edges of monoclinic HfO₂, eV": {"over_valence": 4.86, "under_conduction": 0.82}, "from the edges of amorphous SiO₂, eV": {"over_valence": 5.42, "under_conduction": 2.06}, "at the fixed atoms of charge −1": {"vertical_level_eV": 6.09, "relaxation_energy_eV": 1.23}, "at the fixed atoms of charge −2": {"vertical_level_eV": 3.26, "relaxation_energy_eV": 1.6}, "eV in a cell of twice the area": 4.89}}], "U = E(q+1) + E(q−1) − 2E(q), in eV, by q": {"+1": {"HSE06": -0.31, "HISS": -0.32, "TASK": -0.13, "r²SCAN": 0.0}, "0": {"HSE06": 3.56, "HISS": 3.74, "TASK": 4.15, "r²SCAN": 3.38}, "−1": {"HSE06": -0.13, "HISS": 0.06, "TASK": -0.18, "r²SCAN": -0.01}}, "charge_states": [{"charge": "+2", "formation_energy_eV": {"HSE06": 0.93, "HISS": 0.17, "r²SCAN": 2.67}, "in_HSE06": {"net_spin_moment_mu_B": 0, "atoms": [{"atom": "Si268", "bonds_angstrom": {"O81": 1.685, "O108": 1.694, "O80": 1.697, "O70": 1.842, "O124": 1.874}, "iao_charge": 1.68}, {"atom": "Hf49", "bonds_angstrom": {"O191": 1.894, "O114": 2.034, "O141": 2.109, "O244": 2.162, "O108": 2.224, "O255": 2.388}, "iao_charge": 1.62, "iao_charge_in_the_clean_stack": 1.58}, {"atom": "O124", "bonds_angstrom": {"O98": 1.459, "Si268": 1.874, "Hf45": 2.239}, "bond_angles_degrees": [75.4, 129.9, 141.2], "iao_charge": -0.44, "iao_charge_in_the_clean_stack": -0.77}, {"atom": "Hf50", "bonds_angstrom": {"O266": 1.947, "O111": 2.014, "O130": 2.043, "O135": 2.121, "O133": 2.253, "O104": 2.254, "O98": 2.566}, "iao_charge": 1.59, "iao_charge_in_the_clean_stack": 1.61}, {"atom": "O255", "bonds_angstrom": {"Si157": 1.64, "Hf45": 2.11, "Hf49": 2.388}, "bond_angles_degrees": [91.8, 124.1, 143.8], "iao_charge": -0.88, "iao_charge_in_the_clean_stack": -0.87}], "new_bonds_angstrom": {"Hf49–O255": 2.39, "Hf50–O98": 2.57, "O70–Si268": 1.84, "O80–Si268": 1.7, "O81–Si268": 1.68, "O98–O124": 1.46, "O108–Si268": 1.69, "O124–Si268": 1.87}, "broken_bonds_angstrom": {"Hf49–O124": 3.85, "Hf50–O255": 3.59}, "largest_move_of_a_host_atom_angstrom": {"within 5 Å": 2.03, "beyond": 0.52}, "included_correction_for_periodic_images_eV": 0.0, "near_atoms_angstrom": {"Si268": [0.79, 0.0, -0.15], "O124": [-0.83, -0.15, 0.78], "O81": [0.2, 1.53, -0.53], "O80": [0.62, -1.51, -0.92], "O108": [1.96, 0.2, 1.06], "O98": [-1.45, -1.31, 1.41], "O70": [2.06, 0.33, -1.43], "O54": [-2.03, -0.81, -1.81], "O111": [1.01, -2.37, 1.58], "Hf45": [-1.89, 0.67, 2.58], "O255": [0.06, 0.33, 3.3], "O106": [-2.07, 2.37, 1.11], "Hf31": [-3.19, -1.22, -0.09], "Hf29": [1.2, 2.02, -2.48], "Hf35": [-0.83, 3.4, -0.28], "Hf24": [2.03, -1.31, -2.82], "Hf49": [1.95, 1.67, 2.73], "O191": [0.66, 3.05, 2.63], "Hf50": [-0.38, -3.19, 2.78], "O114": [3.23, 2.46, 1.35], "Si157": [0.94, -0.54, 4.37], "O141": [2.45, -0.06, 3.82], "O133": [1.15, -2.1, 4.02], "O104": [0.06, -4.64, 1.11], "O130": [-2.16, -3.98, 2.15], "O266": [-1.34, -2.43, 4.3], "O244": [3.36, 2.85, 3.86], "O135": [0.59, -4.86, 3.68]}}, "change of HSE06's formation energy in a cell of twice the area, eV": 0.05, "higher_forms_without_the_electronic_search": {"HSE06": [{"eV_higher": 0.03, "net_spin_moment_mu_B": 0, "new_bonds_angstrom": {"O80–Si268": 1.65, "O81–Si268": 1.64, "O98–Si268": 1.64, "O108–O124": 1.44, "O124–Si268": 1.75}, "broken_bonds_angstrom": {"Hf45–O124": 3.63, "Hf50–O255": 3.47}}], "r²SCAN": [{"eV_higher": 0.05, "net_spin_moment_mu_B": 0, "new_bonds_angstrom": {"Hf49–O255": 2.82, "O80–Si268": 1.65, "O81–Si268": 1.65, "O98–Si268": 1.64, "O108–O124": 1.47, "O124–Si268": 1.76}, "broken_bonds_angstrom": {"Hf45–O124": 3.62, "Hf50–O255": 3.49}}, {"eV_higher": 0.09, "net_spin_moment_mu_B": 0, "new_bonds_angstrom": {"O54–Si268": 1.7, "O80–Si268": 1.66, "O81–Si268": 1.63, "O98–Si268": 1.63, "O124–O255": 1.48}, "broken_bonds_angstrom": {"Hf50–O255": 3.05}}]}}, {"charge": "+1", "formation_energy_eV": {"HSE06": 2.67, "HISS": 2.41, "r²SCAN": 3.44}, "in_HSE06": {"net_spin_moment_mu_B": 1, "atoms": [{"atom": "Si268", "bonds_angstrom": {"O124": 1.643, "O98": 1.652, "O81": 1.664, "O80": 1.681}, "bond_angles_degrees": [96.0, 106.7, 106.8, 107.2, 119.0, 119.9], "iao_charge": 1.72}, {"atom": "O108", "bonds_angstrom": {"Hf43": 2.142, "Hf33": 2.201, "Hf49": 2.307}, "bond_angles_degrees": [99.2, 104.5, 155.5], "iao_charge": -0.54, "iao_charge_in_the_clean_stack": -0.82}, {"atom": "O124", "bonds_angstrom": {"Si268": 1.643, "Hf49": 2.072}, "bond_angles_degrees": [163.5], "iao_charge": -0.75, "iao_charge_in_the_clean_stack": -0.77}, {"atom": "Hf45", "bonds_angstrom": {"O249": 1.925, "O255": 2.008, "O138": 2.078, "O117": 2.105, "O98": 2.236, "O106": 2.296}, "iao_charge": 1.59, "iao_charge_in_the_clean_stack": 1.57}, {"atom": "Hf50", "bonds_angstrom": {"O266": 1.957, "O111": 2.025, "O130": 2.059, "O135": 2.062, "O133": 2.212, "O104": 2.224}, "iao_charge": 1.6, "iao_charge_in_the_clean_stack": 1.61}, {"atom": "O255", "bonds_angstrom": {"Si157": 1.614, "Hf45": 2.008}, "bond_angles_degrees": [160.5], "iao_charge": -0.87, "iao_charge_in_the_clean_stack": -0.87}], "new_bonds_angstrom": {"O80–Si268": 1.68, "O81–Si268": 1.66, "O98–Si268": 1.65, "O124–Si268": 1.64}, "broken_bonds_angstrom": {"Hf45–O124": 3.47, "Hf50–O255": 3.42}, "largest_move_of_a_host_atom_angstrom": {"within 5 Å": 1.41, "beyond": 0.43}, "hirshfeld_spins": {"O108": 0.62, "O124": 0.28}, "hyperfine_couplings_MHz": [{"atom": "O108", "isotope": "O-17", "isotropic": -62.0, "principal_values": [-279.4, 46.2, 47.3]}, {"atom": "O124", "isotope": "O-17", "isotropic": -110.4, "principal_values": [-212.1, -59.9, -59.0]}, {"atom": "O129", "isotope": "O-17", "isotropic": -10.4, "principal_values": [-27.4, -1.9, -1.8]}, {"atom": "Si268", "isotope": "Si-29", "isotropic": 6.1, "principal_values": [2.1, 8.0, 8.3]}], "localised_orbitals": [{"eV": 2.89, "spin": "down", "filling": 0.0, "share_on_the_near_atoms": 0.87, "largest_shares": {"O108": 0.55, "O124": 0.26}}], "included_correction_for_periodic_images_eV": -0.02, "near_atoms_angstrom": {"Si268": [0.09, -0.04, -0.02], "O98": [-1.34, -0.38, 0.75], "O81": [-0.11, 1.42, -0.78], "O124": [1.13, 0.51, 1.13], "O80": [0.5, -1.41, -0.91], "O70": [2.23, 0.41, -1.55], "O54": [-2.07, -0.79, -1.9], "O111": [0.92, -2.34, 1.62], "O106": [-2.11, 2.37, 1.09], "Hf45": [-2.0, 0.66, 2.62], "Hf29": [1.21, 1.98, -2.48], "Hf31": [-3.19, -1.16, -0.11], "O255": [-0.26, 0.03, 3.41], "O108": [3.11, -0.05, 1.47], "Hf35": [-0.87, 3.41, -0.33], "Hf24": [2.05, -1.23, -2.78], "Hf49": [2.02, 1.59, 2.66], "Hf33": [3.74, 1.13, -0.28], "O117": [-3.75, 0.16, 1.56], "Hf43": [2.75, -1.85, 2.57], "Hf50": [-0.29, -3.35, 2.89], "Si157": [0.78, -0.65, 4.44], "O133": [1.17, -2.19, 4.09], "O104": [0.1, -4.67, 1.15], "O249": [-2.51, 2.22, 3.62], "O130": [-2.12, -3.94, 2.16], "O138": [-2.97, -0.51, 4.03], "O266": [-1.35, -2.51, 4.31], "O135": [0.61, -4.99, 3.75]}}, "change of HSE06's formation energy in a cell of twice the area, eV": 0.1, "higher_forms_without_the_electronic_search": {"r²SCAN": [{"eV_higher": 0.26, "net_spin_moment_mu_B": 1, "new_bonds_angstrom": {"O54–Si268": 1.7, "O80–Si268": 1.66, "O81–Si268": 1.63, "O98–Si268": 1.62}}, {"eV_higher": 0.3, "net_spin_moment_mu_B": 1, "new_bonds_angstrom": {"Hf31–O124": 2.38, "Hf49–O255": 2.37, "Hf50–O98": 2.19, "O80–Si268": 1.69, "O81–Si268": 1.68, "O108–Si268": 1.68, "O124–Si268": 1.67}, "broken_bonds_angstrom": {"Hf49–O124": 3.99, "Hf50–O255": 3.56}}, {"eV_higher": 0.43, "net_spin_moment_mu_B": 1, "new_bonds_angstrom": {"Hf49–O255": 2.59, "O80–Si268": 1.67, "O98–Si268": 1.63, "O111–Si268": 1.69, "O124–Si268": 1.62}, "broken_bonds_angstrom": {"Hf45–O124": 3.24, "Hf50–O255": 3.46}}, {"eV_higher": 0.64, "net_spin_moment_mu_B": 1, "new_bonds_angstrom": {"O80–Si268": 1.7, "O81–Si268": 1.68, "O98–Si268": 1.67, "O108–Si268": 1.69}, "broken_bonds_angstrom": {"Hf43–O108": 3.0}}]}}, {"charge": "0", "formation_energy_eV": {"HSE06": 4.1, "HISS": 4.33, "r²SCAN": 4.22}, "in_HSE06": {"net_spin_moment_mu_B": 0, "atoms": [{"atom": "Si268", "bonds_angstrom": {"O124": 1.608, "O98": 1.654, "O81": 1.668, "O80": 1.702}, "bond_angles_degrees": [95.8, 100.8, 104.6, 110.0, 115.6, 128.6], "iao_charge": 1.71}, {"atom": "Hf45", "bonds_angstrom": {"O249": 1.93, "O255": 1.989, "O138": 2.098, "O117": 2.12, "O98": 2.23, "O106": 2.313}, "iao_charge": 1.59, "iao_charge_in_the_clean_stack": 1.57}, {"atom": "O124", "bonds_angstrom": {"Si268": 1.608, "Hf49": 2.005}, "bond_angles_degrees": [169.0], "iao_charge": -0.86, "iao_charge_in_the_clean_stack": -0.77}, {"atom": "Hf50", "bonds_angstrom": {"O266": 1.961, "O111": 2.028, "O135": 2.062, "O130": 2.08, "O133": 2.203, "O104": 2.218}, "iao_charge": 1.6, "iao_charge_in_the_clean_stack": 1.61}, {"atom": "O255", "bonds_angstrom": {"Si157": 1.603, "Hf45": 1.989}, "bond_angles_degrees": [170.1], "iao_charge": -0.87, "iao_charge_in_the_clean_stack": -0.87}], "new_bonds_angstrom": {"O80–Si268": 1.7, "O81–Si268": 1.67, "O98–Si268": 1.65, "O124–Si268": 1.61}, "broken_bonds_angstrom": {"Hf45–O124": 3.03, "Hf50–O255": 3.29}, "largest_move_of_a_host_atom_angstrom": {"within 5 Å": 1.01, "beyond": 0.36}, "included_correction_for_periodic_images_eV": 0.0, "near_atoms_angstrom": {"Si268": [0.0, 0.0, 0.0], "O124": [0.75, 0.7, 1.24], "O98": [-1.44, -0.43, 0.7], "O81": [-0.19, 1.4, -0.89], "O80": [0.47, -1.37, -0.89], "O70": [2.22, 0.42, -1.52], "O111": [0.93, -2.29, 1.62], "O54": [-2.09, -0.8, -1.93], "Hf45": [-1.97, 0.63, 2.59], "O106": [-2.11, 2.37, 1.07], "Hf29": [1.2, 1.98, -2.47], "Hf31": [-3.23, -1.17, -0.12], "O108": [3.12, 0.02, 1.49], "O255": [-0.36, -0.09, 3.51], "Hf35": [-0.88, 3.41, -0.33], "Hf49": [1.99, 1.54, 2.57], "Hf24": [2.04, -1.22, -2.76], "O117": [-3.77, 0.17, 1.57], "Hf50": [-0.26, -3.32, 2.89], "Si157": [0.78, -0.67, 4.47], "O104": [0.11, -4.63, 1.14], "O133": [1.2, -2.2, 4.1], "O249": [-2.46, 2.2, 3.6], "O130": [-2.11, -3.92, 2.15], "O138": [-2.97, -0.54, 4.01], "O266": [-1.34, -2.58, 4.35], "O135": [0.62, -4.97, 3.74]}}, "change of HSE06's formation energy in a cell of twice the area, eV": 0.05, "higher_forms_without_the_electronic_search": {"HSE06": [{"eV_higher": 0.14, "net_spin_moment_mu_B": 0, "new_bonds_angstrom": {"O81–Si268": 1.64, "O98–Si268": 1.65, "O108–Si268": 1.67, "O124–Si268": 1.67}, "broken_bonds_angstrom": {"Hf43–O108": 2.94}}], "r²SCAN": [{"eV_higher": 0.18, "net_spin_moment_mu_B": 0, "new_bonds_angstrom": {"O81–Si268": 1.64, "O98–Si268": 1.66, "O108–Si268": 1.67, "O124–Si268": 1.68}, "broken_bonds_angstrom": {"Hf43–O108": 2.91}}, {"eV_higher": 0.28, "net_spin_moment_mu_B": 0, "new_bonds_angstrom": {"Hf35–O124": 2.2, "Hf49–O255": 2.44, "O54–Si268": 1.7, "O80–Si268": 1.65, "O81–Si268": 1.62, "O98–Si268": 1.62}, "broken_bonds_angstrom": {"Hf50–O255": 3.45}}, {"eV_higher": 0.54, "net_spin_moment_mu_B": 0, "new_bonds_angstrom": {"O80–Si268": 1.72, "O81–Si268": 1.68, "O98–Si268": 1.68, "O108–Si268": 1.69}, "broken_bonds_angstrom": {"Hf43–O108": 2.86}}, {"eV_higher": 0.6, "net_spin_moment_mu_B": 0, "new_bonds_angstrom": {"O80–Si268": 1.88, "O81–Si268": 1.7, "O98–Si268": 1.75, "O108–Si268": 1.78, "O124–Si268": 1.84}, "broken_bonds_angstrom": {"Hf43–O108": 2.88}}]}}, {"charge": "−1", "formation_energy_eV": {"HSE06": 9.09, "HISS": 9.98, "r²SCAN": 8.37}, "in_HSE06": {"net_spin_moment_mu_B": 1, "atoms": [{"atom": "Si268", "bonds_angstrom": {"O81": 1.658, "O98": 1.661, "O124": 1.676}, "bond_angles_degrees": [97.3, 100.1, 111.1], "iao_charge": 1.29}], "new_bonds_angstrom": {"O81–Si268": 1.66, "O98–Si268": 1.66, "O124–Si268": 1.68}, "largest_move_of_a_host_atom_angstrom": {"within 5 Å": 0.37, "beyond": 0.12}, "hirshfeld_spins": {"Si268": 0.57}, "hyperfine_couplings_MHz": [{"atom": "Si268", "isotope": "Si-29", "isotropic": -1513.2, "principal_values": [-1638.4, -1450.7, -1450.3]}, {"atom": "O81", "isotope": "O-17", "isotropic": -63.5, "principal_values": [-81.8, -55.1, -53.7]}, {"atom": "O98", "isotope": "O-17", "isotropic": -54.6, "principal_values": [-73.7, -45.5, -44.6]}, {"atom": "O124", "isotope": "O-17", "isotropic": -38.2, "principal_values": [-59.4, -28.0, -27.1]}], "localised_orbitals": [{"eV": 2.91, "spin": "up", "filling": 1.0, "share_on_the_near_atoms": 0.92, "largest_shares": {"Si268": 0.51}}, {"eV": 5.82, "spin": "down", "filling": 0.0, "share_on_the_near_atoms": 0.77, "largest_shares": {"Si268": 0.38}}], "included_correction_for_periodic_images_eV": 0.04, "near_atoms_angstrom": {"Si268": [0.1, 0.35, 0.43], "O98": [-1.41, -0.32, 0.67], "O81": [0.03, 1.59, -0.66], "O124": [0.17, 1.21, 1.86], "O80": [0.56, -1.87, -1.27], "O70": [2.23, 0.36, -1.54], "O111": [0.97, -2.22, 1.54], "O54": [-2.08, -0.83, -1.97], "O108": [2.8, 0.13, 1.44], "Hf45": [-1.9, 0.58, 2.62], "Hf29": [1.23, 1.96, -2.43], "Hf31": [-3.16, -1.17, -0.14], "O106": [-2.16, 2.48, 1.03], "O255": [-0.48, -0.76, 3.36], "Hf35": [-0.86, 3.48, -0.29], "Hf24": [2.01, -1.3, -2.76], "Hf49": [2.0, 1.76, 2.72]}}, "change of HSE06's formation energy in a cell of twice the area, eV": 0.03, "higher_forms_without_the_electronic_search": {"r²SCAN": [{"eV_higher": 0.53, "net_spin_moment_mu_B": 1, "new_bonds_angstrom": {"O81–Si268": 1.64, "O98–Si268": 1.65, "O108–Si268": 1.67, "O124–Si268": 1.67}, "broken_bonds_angstrom": {"Hf43–O108": 2.93}}]}}, {"charge": "−2", "formation_energy_eV": {"HSE06": 13.95, "HISS": 15.69, "r²SCAN": 12.52}, "in_HSE06": {"net_spin_moment_mu_B": 0, "atoms": [{"atom": "Si268", "bonds_angstrom": {"O81": 1.721, "O98": 1.761, "O124": 1.781}, "bond_angles_degrees": [90.6, 97.5, 101.7], "iao_charge": 0.84}], "new_bonds_angstrom": {"O81–Si268": 1.72, "O98–Si268": 1.76, "O124–Si268": 1.78}, "largest_move_of_a_host_atom_angstrom": {"within 5 Å": 0.72, "beyond": 0.26}, "localised_orbitals": [{"eV": 3.73, "spin": "both", "filling": 1.0, "share_on_the_near_atoms": 0.92, "largest_shares": {"Si268": 0.49, "O124": 0.09, "O108": 0.08}}], "included_correction_for_periodic_images_eV": 0.15, "near_atoms_angstrom": {"Si268": [0.26, 0.41, 0.49], "O98": [-1.36, -0.27, 0.67], "O81": [-0.01, 1.64, -0.68], "O80": [0.59, -1.9, -1.3], "O124": [0.02, 1.41, 1.94], "O70": [2.28, 0.36, -1.62], "O111": [1.06, -2.26, 1.55], "O54": [-2.06, -0.83, -1.98], "Hf45": [-1.88, 0.61, 2.59], "Hf31": [-3.08, -1.14, -0.11], "Hf29": [1.22, 1.96, -2.42], "O255": [-0.46, -0.78, 3.29], "O108": [3.06, 0.11, 1.67], "O106": [-2.23, 2.53, 1.0], "Hf35": [-0.86, 3.48, -0.29], "Hf24": [2.02, -1.31, -2.77], "Hf49": [1.91, 1.78, 2.71]}}, "change of HSE06's formation energy in a cell of twice the area, eV": 0.06}], "to_add_to_HSE06's_formation_energies_eV": {"with Hf from monoclinic HfO₂ that is in equilibrium with the element O": -10.91, "with Si from amorphous SiO₂ that is in equilibrium with the element O": 8.58}, "charges_tried_and_not_held": {"r²SCAN": {"+4": "a hole lay in the stack's own filled states, wholly or in part", "+3": "a hole lay in the stack's own filled states, wholly or in part"}}, "agreement_of_the_functionals": {"formation_energies_of_one_sign": "5 of 5"}, "run_times": ["r²SCAN relaxation in our DFT code, 25 runs (267 atoms): 128 to 2,181 s each on 16 vCPUs (AMD EPYC, AMD EPYC 9755, Intel Xeon, Intel Xeon 6975P-C).", "search of the defect's forms with the learned potential PET-MAD, 2 runs (267 atoms): 557 to 666 s each on 16 vCPUs (AMD EPYC).", "r²SCAN single point with a search for lower states in our DFT code, 6 runs (267 atoms): 174 to 648 s each on 32 vCPUs (AMD EPYC, Intel Xeon).", "r²SCAN rough single points on the proposed forms in our DFT code, 9 runs (267 atoms): 87 to 373 s each on 16 vCPUs (AMD EPYC, AMD EPYC 9755, Intel Xeon).", "relaxations with a learned potential, and not DFT, 10 runs (267 atoms): 8 to 18 s each on one shared H100.", "r²SCAN relaxation in our DFT code, 17 runs (267 atoms): 14 to 43 s each on one H100.", "HSE06 relaxation in our DFT code (267 atoms): 445 s on 32 vCPUs (AMD EPYC).", "HSE06 single point with a search for lower states in our DFT code (267 atoms): 61 s on one H200.", "HSE06 relaxation in our DFT code, 13 runs (267 to 534 atoms): 20 to 162 s each on one H100.", "HSE06 single point with a search for lower states in our DFT code, 10 runs (267 atoms): 54 to 101 s each on one H100.", "HISS single point with a search for lower states in our DFT code, 5 runs (267 atoms): 82 to 127 s each on one H100.", "HISS single point with a search for lower states in our DFT code (267 atoms): 89 s on one H200.", "TASK single point with a search for lower states in our DFT code, 5 runs (267 atoms): 18 to 31 s each on one H100.", "TASK single point with a search for lower states in our DFT code (267 atoms): 20 s on one H200."]}